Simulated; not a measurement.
{"formula": "Rb2Bi2PaS6", "space_group": "C2/m", "property": "magnetic ordering temperature, exchange couplings and magnons", "method": {"name": "r²SCAN+rVV10 fit to collinear orders' energies, with a classical Monte Carlo", "program": "The DFT code and UppASD 6.0.2", "known_error": "Our tests had too few crystals with such spins to give its error."}, "notes": ["These values belong to the calculated collinear order, which may well not be the real one, and another order would have others.", "The couplings are from the energies of collinear orders, with the relaxed crystal held. 10 runs were made, in cells of up to 22 atoms. The k-meshes have 30 to 32 points.", "The Curie–Weiss temperature is much rougher than an ordering temperature, and can have the wrong sign where couplings compete.", "With the same couplings, quantum spins S would have mean-field and Curie–Weiss temperatures (S + 1)/S times as large as these classical ones.", "The remaining notes are on the crystal's structure and ground state.", "Few compounds of Pa have been made, so a missing competing phase is likelier than usual.", "A partly filled 5f shell has several states in r²SCAN, and a calculation can end in one that is up to 0.1 eV per atom above the lowest, with another gap and another ranking of the magnetic orders.", "r²SCAN puts the filled 5f levels of protactinium too high and the empty ones too low, so the real gap may be much wider than r²SCAN's.", "The ground state's two gaps alone don't show whether spin–orbit coupling has inverted the bands.", "With spin–orbit coupling a gap in r²SCAN+rVV10 is usually too narrow, unless the bands are inverted, so it needn't be nearer the real one than the gap without.", "r²SCAN+rVV10 can choose the wrong magnetic order, or give one to a crystal that really has none."], "caution": "The crystal's structure or ground state is in some doubt; see the notes after the results.", "values": {"curie_temperature_K": null}, "structure": {"cell": {"a": 7.082, "b": 12.25, "c": 8.138, "beta": 107.43}, "sites": [["Rb", "4g", 0, 0.1704, 0], ["Bi", "4h", 0, 0.3328, 0.5], ["Pa", "2c", 0, 0, 0.5], ["S", "4i", 0.2548, 0, 0.3045], ["S", "8j", 0.2288, 0.1633, 0.6951]], "relaxed_in": "r²SCAN+rVV10", "starting_structure": "a calculated one from the Alexandria database"}, "ground_state": {"method": "r²SCAN+rVV10", "program": "dft", "energy_above_hull_meV_per_atom": 28, "magnetic_order": "ferromagnetic", "kind_of_order_is_decided_in_this_method": false}, "notes_on_the_results": {"notes": ["Because of the f moments of Pa, none of the figures below is given as a value.", "They are fitted to E = −Σ J e·e over pairs of unit vectors, so a positive J favours parallel spins. There are 4 couplings, out to 9.0 Å, which take in those of longer bonds. Of the couplings, 1 is too small to tell from none, and taken as none. The fit misses the energies by 0.00 meV per spin, where those energies span 0.24 meV per spin. The spins are Pa 1.0 μB, by the orders' net moments. Spin–orbit coupling is left out, and the functional describes the f moments of Pa badly, so what follows may be far from the truth.", "The chief couplings in meV, each with the first atom's number of such neighbours: Pa–Pa +0.05 (4 at 7.08 Å), +0.03 (2 at 7.08 Å), +0.01 (2 at 8.14 Å).", "All of one atom's couplings add up to: Pa +0.28 meV.", "In the model this order is stable against every small turn, so no spiral, canting or other order lies lower.", "In a classical Monte Carlo (UppASD) it orders at 0.76 K, against 1.1 K in mean field. The Curie–Weiss temperature is +1.1 K for these classical spins.", "Magnons, by UppASD's linear spin-wave theory without anisotropy: their band is 0.93 meV wide, and the stiffness D of ħω = Dq² is 4.0 meV Å², the geometric mean of three principal values that run from 1.5 to 7.7. That is an exchange stiffness A of 0.00 pJ/m.", "The remaining notes are on the crystal's structure and ground state.", "The ground state's moments on protactinium are the spins alone, without the orbital moments that spin–orbit coupling brings. The real moments on protactinium, and their order, may be quite different, or they may vanish.", "The magnetic order is undecided, since the lowest states are too close to rank with confidence. The spins lie 7.1 Å or more apart and hardly couple, so they would be paramagnetic at all but the lowest temperatures."]}, "run_times": {"this_property": ["r²SCAN+rVV10 single point, 10 runs (22 atoms, spin-polarised): from 13 s to 48 s (both of those: 32 k-points) on 16 vCPUs (Intel Xeon), summing to 4.0 min.", "UppASD, classical Heisenberg Monte Carlo temperature scan with the model's ground state and spin waves (1 spin and 4 couplings per cell, supercells of some thousands of spins): 20 s on 16 vCPUs (AMD EPYC).", "Together these used 69 vCPU-minutes."]}}